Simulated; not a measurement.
{"property": "capture of carriers at a defect's level", "host": "crystalline InGaZnO₄, with Ga and Zn ordered in rows", "formula": "InGaZnO4", "space_group": "P2/m", "defect": "P on a site of O", "symbol": "P_O", "level": "(+7/+6)", "lies_on": "site 4 of O's 4 kinds (3 In and 1 Zn at a mean 2.12 Å in the crystal)", "method": "Every value is calculated by DFT, and not measured, in our plane-wave PAW DFT code. Each is under its method's name: the screened hybrid HSE06; DD-r²SCAN, which is r²SCAN with a share of 1/ε∞ = 0.247 of unscreened exact exchange; the middle-range hybrid HISS; or plain r²SCAN, whose gap is too narrow. The cell has 168 sites, on r²SCAN's lattice, with one mean-value k-point and smooth cutoffs centred on 510 eV (HSE06 and HISS) and 540 eV (DD-r²SCAN and r²SCAN). Each charge's start came from a search of many sites, shapes and spins in r²SCAN and HSE06. HSE06 relaxed those starts. To find two states that a downhill path joins, one charge's structure is then given the other charge and relaxed. Each method relaxed both states at those spins, and followed each along the line through the minima, with closed shells kept unpolarised. Lower electronic states were searched for at both minima's structures, and not at the other points. The points take a looser SCF tolerance than the default, which moved a test's energy by under 0.2 meV. Where the carrier leaves its orbital on the defect, the difference of the two curves is extended as a straight line. Levels have Kumagai and Oba's correction (Phys. Rev. B 89, 195205), and count from that method's own band edges. The ions beyond the cell are added, as a second vibration that a point charge displaces, to the relaxation energies, Huang–Rhys factors, light, barriers and cross-sections. Cross-sections follow Alkauskas, Yan and Van de Walle (Phys. Rev. B 90, 075202), on each method's anharmonic curves. All take HSE06's electron–phonon coupling with the bands within 26 meV of the edge, uncorrected for the cell's charge, and a point charge's Sommerfeld factor at HSE06's harmonic mean mass. That analysis is by our own code. There is no spin–orbit coupling, dispersion term, vibrational entropy or narrowing of the gap by vibrations.", "lab_check": {"result": "This kind missed most of the marks that were set before it was compared with measurements. Only its levels passed. The figures are HSE06's, mostly for Si, Ge and GaN, and no gate oxide or silicon nitride was checked.", "levels": "Passed in HSE06 and DD-r²SCAN, and missed in the other two. 55 of 57 were found, and missed by 0.13 eV on average (10% of the gap), and by up to 0.67. DD-r²SCAN's missed by 0.13, HISS's by 0.18 and r²SCAN's by 0.28. Differences within a host missed by 0.14 eV, which is 90% of their mean size, though those over 0.2 eV had the right sign in 93% of pairs. The only three in oxides (Ga₂O₃ and ZnO) were all about 0.4 eV too shallow (34 to 71% of their depth). HSE06's gaps of GaN and AlN are 8% too narrow, and the other hybrids' 5 to 16% too wide. Oxides' gaps may be further off.", "relaxation_energies": "Missed. 20 were too large by 0.17 eV on average (53% of the measured mean), as an offset and not a factor, and the other hybrids' were larger still. In GaN about 0.07 eV of that comes from how the measured ones are defined. Changes within a host were good to 28%, and those over 0.1 eV had the right sign in 96% of pairs. Ten phonon energies were 37% too low, largely as they leave out the ions beyond the cell.", "light": "Missed. All 16 energies were too low, by 0.45 eV on average (17%; DD-r²SCAN's missed by 12% and HISS's by 11%) and by up to 1.3 in ZnO, though changes over 0.2 eV within a host all had the right sign. Ten widths in GaN were within 11% on average, but their order was unreliable.", "cross_sections": "Missed badly. 30 of 44 got a value. The 16 that release under three times their relaxation energy were off by a median factor of 10, and by up to 10⁵. The other 14 were off by a median factor of about 6,000, and by up to 10¹⁰ or more, nearly all too low, as were all 7 at attractive centres.", "barriers": "Missed. The cross-sections' own had a value for only 11, which missed by 0.02 eV on average, or as much as their size. Of the 16 classical barriers on the curves, 8 were under 0.1 eV, and the rest were 0.12 to 2.3 eV. So a high barrier or a small cross-section here doesn't show that the real capture is slow."}, "known_error": "A random sample, of 69 levels of 25 defects, was repeated in HSE06 in a cell about twice as large, at one k-point. In gaps over 2 eV the levels moved by 0.3% of the gap on average, the relaxation energies by 1.5% of their mean and the barriers by 5% of theirs. In narrower gaps those were 1.3%, 7% and 27%, the last mostly in a few cases. Cross-sections typically moved under twofold, but at worst by over 10⁵ (in Ge). By the later, fuller set of those repeats, about one in nine distances between the minima, and one in seven Huang–Rhys factors, moved by 10% or more. Searching 26 crossings in all coordinates changed their barriers by about 20% of their mean, and lowered 5 by over 0.1 eV. In a small cell, VASP's HSE06 repeated 172 sums of the two relaxation energies to 0.3% of their mean in the wider gaps, and to 0.5% in the narrower. In one more it ended in another electronic state, and was 55% higher. A barrier that rests on an extended curve is rough. Searching 47 defects again, with three times the random moves, found a state that was over 0.1 eV lower at 5 of their 154 stable charges (3%), all in oxides.", "definitions": "Q is the mass-weighted distance along the straight line from the higher charge's minimum (x = 0) to the lower's (x = 1). A charge's relaxation energy is its energy at the other's structure above its own minimum. Its phonon energy is from the cell's curvature along Q about that minimum, and its Huang–Rhys factor counts the phonons in its relaxation. A barrier on the curves is the least classical energy at which the two states meet, with the carrier at its band's edge. Tunnelling or a crossing off the line can make a real activation energy far lower, and a repulsive centre's field adds to it. Marcus's is (released − λ)²/4λ, for the mean relaxation energy λ, where the two are within twofold. A capture is inverted if it releases more than the final charge's relaxation energy. Light's energies are vertical ones, between the level and that band's edge. They're given where they lie in the gap and both charges keep the carrier on the defect, and don't show that it glows. A width is at half height, for a Gaussian. It takes one vibration along the line for all those in the cell, and so is narrower than they would give wherever soft and stiff ones both take part. A cross-section is for direct capture by many phonons alone, into one final structure, and is the coefficient over √(3kT/m), with the density-of-states mass. It leaves out capture through excited or hydrogen-like states, other vibrations, Auger capture and light, so a real one can be far larger. The carrier is taken to be in its band, though many oxides trap holes by themselves. A host's atom between the sites, with an empty site beside it, has sometimes just swung aside by about 1 Å, with its bonds whole. A small v is a vacancy.", "notes_with_values_in_HSE06_unless_they_name_another_method": ["Some of these results are doubtful; see the notes after them."], "band_gap_eV": {"HSE06": 3.02, "DD-r²SCAN": 4.08, "HISS": 4.04, "r²SCAN": 1.79}, "level_above_valence_band_eV": {"HSE06": 1.79, "DD-r²SCAN": 2.21, "HISS": 2.36, "r²SCAN": 0.78}, "distance_between_the_minima_u½Å": {"HSE06": 4.89, "DD-r²SCAN": 5.34, "HISS": 5.56, "r²SCAN": 4.8}, "longest_move_of_an_atom_Å": {"HSE06": 0.29, "DD-r²SCAN": 0.42, "HISS": 0.45, "r²SCAN": 0.33}, "part_of_each_relaxation_energy_from_ions_beyond_the_cell_eV": 0.26, "states": [{"charge": 7, "net_spin_μB": 0, "structure_in_HSE06": "One O lies between the sites, with 1 P at 1.55 Å, 1 Ga at 1.96 Å, 1 Zn at 2.14 Å and 2 O at 2.48 to 2.49 Å. One P lies between the sites, with 4 O at 1.52 to 1.55 Å. A 4-fold site of O is empty, 3.68 Å from the O and 2.22 Å from the P. A 4-fold site of O is empty, 1.21 Å from the O and 2.73 Å from the P. The two empty sites are 4.77 Å apart. Those two atoms are 1.55 Å apart. Of the host's other atoms, these have drawn together: In–Ga from 3.63 to 3.04 Å, In–O from 3.38 to 2.15 Å, In–O from 3.27 to 2.29 Å and In–O from 3.38 to 2.22 Å. Of the host's other atoms, these have drawn apart: O–In from 2.21 to 2.92 Å, Zn–O from 1.98 to 2.93 Å and O–Ga from 1.94 to 3.20 Å.", "relaxation_energy_eV": {"HSE06": 1.19, "DD-r²SCAN": 1.34, "HISS": 1.42, "r²SCAN": 1.07}, "phonon_energy_meV": {"HSE06": 18, "DD-r²SCAN": 18, "HISS": 18, "r²SCAN": 17}, "Huang_Rhys_factor": {"HSE06": 55.0, "DD-r²SCAN": 64.0, "HISS": 68.0, "r²SCAN": 51.0}}, {"charge": 6, "net_spin_μB": 1, "structure_in_HSE06": "One P lies between the sites, with 4 O at 1.52 to 1.56 Å. A 4-fold site of O is empty, 2.41 Å from the P. Of the host's other atoms, these have drawn together: In–O from 3.38 to 2.16 Å, In–O from 3.27 to 2.36 Å and In–O from 3.38 to 2.27 Å. Of the host's other atoms, these have drawn apart: O–In from 2.21 to 3.18 Å, Zn–O from 1.98 to 2.84 Å, O–Ga from 1.94 to 3.03 Å and Zn–O from 1.98 to 2.86 Å.", "relaxation_is_a_rough_one_from_an_extended_curve_in": "HSE06, DD-r²SCAN, HISS and r²SCAN", "relaxation_energy_eV": {"HSE06": 0.83, "DD-r²SCAN": 1.08, "HISS": 1.15, "r²SCAN": 0.7}, "phonon_energy_meV": {"HSE06": 16, "DD-r²SCAN": 18, "HISS": 19, "r²SCAN": 15}, "Huang_Rhys_factor": {"HSE06": 40.0, "DD-r²SCAN": 48.0, "HISS": 51.0, "r²SCAN": 33.0}}], "electron_capture": {"reaction": "P_O(+7) + e⁻ → P_O(+6)", "centre": "attractive", "energy_released_eV": {"HSE06": 1.22, "DD-r²SCAN": 1.87, "HISS": 1.69, "r²SCAN": 1.01}, "barrier_rests_on_an_extended_curve_in": "HSE06, DD-r²SCAN, HISS and r²SCAN", "barrier_on_the_curves_eV": {"HSE06": 0.05, "HISS": 0.07, "r²SCAN": 0.04}, "Marcus's_barrier_eV": {"HSE06": 0.01, "DD-r²SCAN": 0.09, "HISS": 0.03, "r²SCAN": 0.0}, "absorbed_light_that_frees_the_carrier_eV": {"HSE06": 2.41, "DD-r²SCAN": 3.21, "HISS": 3.11}, "doubts_on_the_cross_section": "A value over 1.7e-13 cm² passes what s-wave scattering allows at 300 K, so it only shows that the capture is very fast.", "direct_multiphonon_cross_section_at_300_K_cm²": {"HSE06": 1.7e-11, "DD-r²SCAN": 7.6e-13, "HISS": 9.3e-12, "r²SCAN": 2.5e-11}, "its_range_among_the_hybrids_in_decades": 1.3, "in_HSE06": {"coupling_eV_per_u½Å": 0.19, "coupling_taken_at": "P_O(+6)", "Sommerfeld_factor_at_300_K": 48.0, "coefficient_at_300_K_cm³_per_s": 0.0004, "cross_section_cm²": {"150 K": 2.1e-11, "450 K": 1.5e-11}, "its_activation_energy_near_300_K_eV": -0.01}}, "hole_capture": {"reaction": "P_O(+6) + h⁺ → P_O(+7)", "centre": "repulsive", "energy_released_eV": {"HSE06": 1.79, "DD-r²SCAN": 2.21, "HISS": 2.36, "r²SCAN": 0.78}, "barrier_on_the_curves_eV": {"HSE06": 0.07, "r²SCAN": 0.01}, "Marcus's_barrier_eV": {"HSE06": 0.15, "DD-r²SCAN": 0.21, "HISS": 0.22, "r²SCAN": 0.0}, "emitted_light_eV": {"HSE06": 0.61, "DD-r²SCAN": 0.88, "HISS": 0.93}, "its_width_at_0_K_eV": {"HSE06": 0.46, "DD-r²SCAN": 0.46, "HISS": 0.46}, "doubts_on_the_cross_section": "The coupling along the line is very weak, as it is where symmetry forbids it, so other vibrations, or a band just past the edge, may carry the capture. A point charge overstates the repulsion of so heavy or weakly screened a carrier.", "direct_multiphonon_cross_section_at_300_K_cm²": {"HSE06": "under 1e-24", "DD-r²SCAN": "under 1e-24", "HISS": "under 1e-24"}, "in_HSE06": {"coupling_eV_per_u½Å": 0.0023, "coupling_taken_at": "P_O(+6)", "Sommerfeld_factor_at_300_K": 9.1e-15}}, "agreement_between_methods": {"the_level_lies": {"in the gap's upper half": "HSE06, DD-r²SCAN and HISS", "in the gap's lower half": "r²SCAN"}, "the_lower_barrier_on_the_curves_is": {"neither, within 0.05 eV or both too high": "HSE06, DD-r²SCAN and r²SCAN", "the electron's": "HISS"}, "the_electron's_capture_is": {"inverted": "HSE06, DD-r²SCAN, HISS and r²SCAN"}, "the_hole's_capture_is": {"inverted": "HSE06, DD-r²SCAN and HISS", "not inverted": "r²SCAN"}, "range_of_λ_among_the_hybrids_as_percent_of_its_mean": 23}, "atoms_in_HSE06": {"orbital_that_takes_the_carrier": "By Löwdin's projections at x = 0.5 and one k-point, which can make like atoms differ, it has 15% on In1 (mostly p) and 13% on In2 (mostly p), and 13% on the half of the atoms that is furthest from the defect.", "bonds_and_near_distances_that_change_most_Å_from_+7_to_+6": ["O2–Ga3 2.330 → 2.106", "Ga4–O7 2.286 → 2.136", "O3–In2 2.203 → 2.298", "In1–O4 2.160 → 2.253", "O4–In4 2.681 → 2.597", "In1–O6 2.289 → 2.359"], "columns": "atom | place at x = 0, in Å from the defect's middle | move to x = 1, in Å | moments at x = 0 and 1, in μB | Bader charges likewise", "nearest_atoms": ["O1 | -0.17 0.17 1.00 | -0.10 0.04 0.19 | 0.00 0.01 | -1.51 -1.51", "P1 | 0.46 -0.30 -0.33 | -0.09 0.07 0.17 | 0.00 0.03 | 3.86 3.85", "O2 | 1.76 -1.08 -0.38 | -0.10 0.05 0.27 | 0.00 0.04 | -1.55 -1.55", "O3 | -0.62 -1.15 -1.04 | -0.08 0.07 0.16 | 0.00 0.03 | -1.52 -1.54", "O4 | 0.65 0.96 -1.21 | -0.06 0.10 0.25 | 0.00 0.04 | -1.51 -1.54", "Ga1 | 0.92 1.52 1.94 | -0.02 0.04 0.07 | 0.00 0.00 | 1.97 1.97", "Zn1 | -1.00 -1.62 1.83 | -0.04 0.00 0.06 | 0.00 0.00 | 1.34 1.34", "Zn2 | -2.82 1.55 1.35 | 0.01 -0.01 -0.01 | 0.00 0.00 | 1.35 1.35", "Zn3 | 0.62 -0.43 -4.74 | 0.03 -0.01 0.05 | 0.00 0.06 | 1.32 1.28", "In1 | 2.62 0.78 -2.08 | -0.14 -0.15 -0.03 | 0.00 0.20 | 1.96 1.72", "In2 | 0.56 -2.73 -2.02 | 0.06 0.18 -0.04 | 0.00 0.17 | 1.97 1.78", "In3 | -1.40 0.75 -2.20 | 0.05 -0.03 0.01 | 0.00 0.04 | 1.98 1.95", "O5 | -2.43 1.41 3.56 | -0.01 0.00 0.03 | 0.00 0.00 | -1.32 -1.32", "Ga2 | -0.98 0.51 4.27 | -0.01 0.00 0.03 | 0.00 0.00 | 1.97 1.97", "O6 | 2.30 0.57 -4.33 | 0.05 0.00 -0.13 | 0.00 0.04 | -1.33 -1.34", "O7 | 0.75 -2.34 1.88 | -0.04 -0.02 0.14 | 0.00 0.00 | -1.31 -1.31", "Ga3 | 2.34 -1.39 1.85 | -0.04 0.02 0.01 | 0.00 0.00 | 2.01 2.02", "Ga4 | 0.72 -2.35 4.16 | -0.01 -0.02 -0.01 | 0.00 0.00 | 2.00 2.00", "In4 | 0.66 3.60 -1.66 | 0.00 -0.04 0.01 | 0.00 0.00 | 2.00 2.00"]}, "curves_in_HSE06": {"columns": "x | Q in u½Å | the cell's energy in eV above its own minimum, of P_O(+7) | of P_O(+6). Brackets mark a point that the curve leaves out, as one charge's electrons are changing their state there or before it, and a dash one that wasn't obtained.", "points": ["-1.67 | -8.20 | 2.607 | (3.019)", "-1.23 | -6.03 | 1.402 | (1.838)", "-0.81 | -3.95 | 0.600 | (1.046)", "-0.39 | -1.90 | 0.139 | (0.567)", "0.00 | 0.00 | 0.000 | (0.336)", "0.25 | 1.22 | 0.058 | (0.236)", "0.50 | 2.45 | 0.232 | 0.132", "0.75 | 3.67 | 0.522 | 0.039", "1.00 | 4.89 | 0.929 | 0.000", "1.49 | 7.29 | 2.056 | 0.201", "1.83 | 8.95 | 3.084 | 0.620", "2.21 | 10.83 | (4.426) | 1.413", "2.61 | 12.77 | (5.773) | 2.609"]}, "host_crystal": {"primitive_cell_Å": ["6.6346 0.0248 0.0275", "-1.6479 2.8543 0.0000", "1.6985 0.9806 8.6074"], "supercell_matrix": [[-2, -3, 1], [0, 3, -1], [-1, -3, -1]], "nearest_image_Å": 13.2, "means_over_directions_in_r²SCAN": {"optical_permittivity": 4.05, "static_permittivity": 11.9, "mean_longitudinal_optical_phonon_meV": 70}, "masses_of_one_band_and_valley_in_HSE06": {"electron": {"density_of_states": 0.25, "harmonic_mean": 0.25}, "hole": {"density_of_states": 2.1, "harmonic_mean": 1.7}}}, "notes_on_the_results": {"notes_with_values_in_HSE06_unless_they_name_another_method": ["In P_O(+7), P has left its site.", "This P_O(+6) lies 0.41 eV above the lowest that was found at that charge, and so is metastable. The level between the two charges' lowest states is at 1.38 eV from the valence band's edge.", "In P_O(+6), P has left its site.", "P_O(+6) is never the lowest charge (a negative U), by at least 0.52 eV: +7 and +5 are equal at 0.86 eV from the valence band's edge.", "In HSE06, DD-r²SCAN, HISS and r²SCAN the charge correction of P_O(+7) is large or fits poorly, so the level is less sure.", "In HSE06, DD-r²SCAN, HISS and r²SCAN the charge correction of P_O(+6) is large or fits poorly, so the level is less sure."]}, "run_times": ["HSE06 relaxation and search for lower electronic states in our DFT code, 4 runs (168 atoms): 27 to 30 s each on one H100.", "HSE06 in our DFT code: both charges' relaxations, the points of both curves, and the searches for lower electronic states (168 atoms): 212 s on one H100.", "HSE06 relaxation of the perfect supercell, and band edges in the primitive cell, in our DFT code (168 atoms): 20 s on one H200.", "HSE06 electron–phonon couplings with the band edges in our DFT code (168 atoms): 109 s on one H100.", "DD-r²SCAN in our DFT code: both charges' relaxations, the points of both curves, and the searches for lower electronic states (168 atoms): 259 s on one H100.", "DD-r²SCAN relaxation of the perfect supercell, and band edges in the primitive cell, in our DFT code (168 atoms): 27 s on one H200.", "HISS in our DFT code: both charges' relaxations, the points of both curves, and the searches for lower electronic states (168 atoms): 260 s on one H100.", "HISS relaxation of the perfect supercell, and band edges in the primitive cell, in our DFT code (168 atoms): 41 s on one H200.", "r²SCAN in our DFT code: both charges' relaxations, the points of both curves, and the searches for lower electronic states (168 atoms): 1,891 s on 32 vCPUs (Intel Xeon).", "r²SCAN relaxation of the perfect supercell, and band edges in the primitive cell, in our DFT code (168 atoms): 18 s on 32 vCPUs (AMD EPYC)."]}